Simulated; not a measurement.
{"formula": "LiTlBr4", "space_group": "I-4", "property": "spin–orbit splittings at the band edges", "method": {"name": "r²SCAN with spin–orbit coupling", "program": "dft", "known_error": "In our tests on 11 semiconductors with no atom heavier than tellurium, r²SCAN's split-off energies were typically 5% under the measured ones (in Carrier and Wei, arXiv:cond-mat/0403409), while its gaps are usually too narrow, and its spin splittings have had only one test against measurement (Sakano et al., arXiv:1205.3005)."}, "notes": ["The bands, and so the gap, were made self-consistent with spin–orbit coupling, with no atom moved.", "The remaining notes are on the crystal's structure and ground state.", "The gap of a halide in r²SCAN+rVV10 is typically 25 to 35% too narrow, by our tests.", "With spin–orbit coupling a gap in r²SCAN+rVV10 is usually too narrow, so it needn't be nearer the real one than the gap without."], "values": {"r²SCAN_gap_without_the_coupling_eV": 2.11, "r²SCAN_gap_with_the_coupling_eV": 1.98, "valence_top_at": "Γ", "conduction_bottom_at": "Γ", "valence_split_off_energy_eV": 0.44, "valence_spin_splitting_meV": 0, "conduction_spin_splitting_meV": 0, "conduction_spin_splitting_coefficient_α_eV_Å": 0.08}, "structure": {"cell": {"a": 5.722, "c": 11.48}, "sites": [["Li", "2a", 0, 0, 0], ["Tl", "2c", 0, 0.5, 0.25], ["Br", "8g", 0.2712, 0.2455, 0.1196]], "relaxed_in": "r²SCAN+rVV10", "starting_structure": "a calculated one from the Alexandria database"}, "ground_state": {"method": "r²SCAN+rVV10", "program": "dft", "energy_above_hull_meV_per_atom": 25, "magnetic_order": "none"}, "notes_on_the_results": {"notes": ["Without the coupling, the valence edge at Γ has three levels within 4.9 meV. With it, the second pair of levels there lies 2.2 meV lower than the first, and the third 442 meV lower. That fits one threefold level which the crystal field has split, with a split-off energy of 441 meV, though the levels' orbitals weren't examined.", "Without the coupling, the conduction edge isn't a threefold level that lies clear of the other bands, so it gets no split-off energy.", "Spins at the valence edge: the band's two branches lie within 1 meV of each other. At Γ the level is fourfold, or nearly, so no one linear coefficient describes it. In the directions that were tried, a step of 0.004 Å⁻¹ parts the two levels nearest the gap as an α of up to 0.06 eV Å would, which doesn't count.", "Spins at the conduction edge: the band's two branches lie within 1 meV of each other. Near Γ they part by 2αk, with a linear coefficient α of 0.08 eV Å across [0 0 1] and next to nothing along it. The spins turn the opposite way to k as k goes round the point, in Dresselhaus's pattern. Their component along any one axis makes up at most 50% of their squared length, with each direction of k weighted by its splitting squared. Rashba's pattern makes up 0% of the spins' squared length, with the same weights.", "The remaining notes are on the crystal's structure and ground state.", "Another structure of this formula, one built by analogy with a form of LiGaBr₄, in space group P2_1/c, lies 6 meV per atom below the crystal."]}, "run_times": {"this_property": ["r²SCAN single point, 2 runs (6 atoms): 7 s (4×4×4 k-mesh) and 12 s (200 k-points) on 4 vCPUs (Intel Xeon).", "r²SCAN single point with band energies, 2 runs (6 atoms, 4×4×4 k-mesh): 7 s (bands at 3 k-points) and 16 s (bands at 62 k-points) on 4 vCPUs (Intel Xeon).", "r²SCAN+SOC single point with band energies (6 atoms, 4×4×4 k-mesh, with a search for the band edges over many further k-points): 10 s on 16 vCPUs (AMD EPYC).", "Together these used 5.5 vCPU-minutes."]}}